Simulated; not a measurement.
{"formula": "BiBO3", "space_group": "R3m", "property": "effective masses", "method": {"name": "r²SCAN without spin–orbit coupling or phonons, as the bare bands' conductivity masses, averaged over each edge's carriers at 300 K", "program": "The DFT code and BoltzTraP2 26.3.1", "known_error": "Without spin–orbit coupling, masses in compounds of Tl, Pb, Bi, Po or At can be far off, and in our tests on two lead chalcogenides were about four times the measured ones or more."}, "notes": ["A carrier's mass is the harmonic mean over directions.", "The distance to the next band is the least at one k-point, among the states within 0.1 eV of the edge.", "Spin–orbit coupling on its heavy atoms can change the masses markedly.", "Coordinates of k are in the reciprocal axes of the conventional cell.", "The remaining notes are on the crystal's structure and ground state.", "With spin–orbit coupling a gap in r²SCAN is usually too narrow, so it needn't be nearer the real one than the gap without."], "caution": "The crystal's structure or ground state is in some doubt; see the notes after the results.", "structure": {"cell": {"a": 5.162, "c": 8.04}, "sites": [["Bi", "3a", 0, 0, 0], ["B", "3a", 0, 0, 0.4967], ["O", "9b", 0.1532, 0.8468, 0.4836]], "relaxed_in": "r²SCAN", "starting_structure": "a calculated one from the Open Quantum Materials Database"}, "values": {"electron_mass_mₑ": 0.54, "electron_masses_by_direction_mₑ": {"in the ab plane": 0.48, "along c": 0.68}, "electron_density_of_states_mass_mₑ": 1.1, "effective_density_of_conduction_states_at_300_K_per_cm3": 3e+19, "conduction_bottom_at": "zone-boundary point k = (0.5, 0, 0.5)", "distance_to_the_next_conduction_band_eV": 2.78, "hole_mass_mₑ": 1.5, "hole_masses_by_direction_mₑ": {"in the ab plane": 1.1, "along c": 5.3}, "hole_density_of_states_mass_mₑ": 1.8, "effective_density_of_valence_states_at_300_K_per_cm3": 5.9e+19, "valence_top_at": "zone-boundary point k = (0, 0, 1.5)", "distance_to_the_next_valence_band_eV": 1.09}, "ground_state": {"method": "r²SCAN", "program": "dft", "energy_above_hull_meV_per_atom": 44, "magnetic_order": "none"}, "notes_on_the_results": {"notes": ["The remaining notes are on the crystal's structure and ground state.", "Another structure of this formula, a measured one (COD 7209481) in space group P2_1/c, lies 43 meV per atom below the crystal.", "Without spin–orbit coupling, a wide gap in r²SCAN of an oxide of Bi is typically within about 10% of the measured edge of absorption."]}, "run_times": {"this_property": ["r²SCAN single point with band energies, 5 runs (5 atoms, 175 k-points): from 9 s (bands at 165 k-points) to 17 s (bands at 320 k-points) on 4 vCPUs (Intel Xeon), summing to 58 s.", "BoltzTraP2, band interpolation and Boltzmann transport (5 atoms, 2 bands, 397 irreducible k-points): 10 s on 4 vCPUs (AMD EPYC).", "Together these used 4.5 vCPU-minutes."]}}